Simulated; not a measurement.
{"formula": "HfNCl", "space_group": "R-3m", "property": "one free layer's structure and bands, and the energy to peel it off the crystal", "method": {"name": "r²SCAN+rVV10, with HSE06 for the gap that is marked so", "program": "dft", "known_error": "In our tests its exfoliation energies lay within the wide scatter of measurements for three crystals and 35% under the one measurement for a fourth, the gaps of 11 monolayers were on average a fifth narrower than tunnelling spectra give on a substrate (which itself narrows them), and the ionisation energies of three dichalcogenides were within 0.15 eV of the usual values on a substrate, so that with the narrow gaps their affinities came out 0.4 to 0.6 eV too large, while wide-gap BN's ionisation energy was 1.5 eV too small. Those tests were all without HSE06."}, "notes": ["The layer's other figures leave out spin–orbit coupling.", "The shortest contact between the crystal's layers is Cl–Cl.", "The layer was relaxed with about 14 Å of vacuum between its images, keeping its symmetry, and wasn't tested for distortions or unstable vibrations. Its cell is converged to about 0.3% by its stress, with any steps made between relaxations in fixed cells.", "The space group and the ground state are the bulk crystal's, as are the sizes of the errors in the later notes, though their warnings about the method hold for the layer too.", "The remaining notes are on the crystal's structure and ground state.", "The gap in r²SCAN+rVV10 is typically 20 to 30% too narrow, by our tests."], "caution": "Some of these results are doubtful; see the notes after them.", "structure": {"free_layer": {"layer_group_in_its_standard_setting": "p-3m1", "cell": {"a": 3.565, "b": 3.565, "gamma": 120.0}, "columns": ["element", "x", "y", "height_Å"], "atoms": [["Hf", 0.6667, 0.3333, -1.303], ["Hf", 0.3333, 0.6667, 1.303], ["N", 0.3333, 0.6667, -0.855], ["N", 0.6667, 0.3333, 0.855], ["Cl", 0.0, 0.0, -3.108], ["Cl", 0.0, 0.0, 3.108]], "relaxed_in": "r²SCAN+rVV10"}, "bulk_crystal": {"cell": {"a": 3.565, "c": 27.67}, "sites": [["Hf", "6c", 0, 0, 0.1196], ["N", "6c", 0, 0, 0.1976], ["Cl", "6c", 0, 0, 0.3878]], "relaxed_in": "r²SCAN+rVV10", "starting_structure": "a calculated one from the Materials Project"}}, "values": {"exfoliation_energy_meV_per_Å2": 15.8, "exfoliation_energy_meV_per_atom": 29, "layer_band_gap_eV": 2.66, "layer_gap_is_direct": false, "layer_least_direct_gap_eV": 2.88, "layer_valence_top_at": "Γ", "layer_conduction_bottom_at": "K", "layer_band_gap_hse06_eV": 3.4, "layer_band_gap_with_spin_orbit_eV": 2.64, "layer_ionisation_energy_eV": 6.96, "layer_electron_affinity_eV": 4.3, "layer_magnetic_order": "none", "layer_thickness_between_outermost_nuclei_Å": 6.22, "layer_strain_when_freed_percent": 0.0, "layer_spacing_in_the_crystal_Å": 9.22, "shortest_contact_between_layers_Å": 3.65}, "ground_state": {"method": "r²SCAN+rVV10", "program": "dft", "energy_above_hull_meV_per_atom": 0, "magnetic_order": "none"}, "notes_on_the_results": {"notes": ["Where the edges lie is less sure than the gap, since other valleys may come close.", "In HSE06, by the DFT code, at the same positions and without spin–orbit coupling, the layer's gap is 3.40 eV, indirect by 0.25 eV. The crystal's gap in HSE06 is 3.20 eV.", "In the DFT code's r²SCAN+rVV10, the layer's gap is 2.64 eV with spin–orbit coupling and 2.66 eV without."]}, "run_times": {"this_property": ["r²SCAN+rVV10 single point, 7 runs (6 atoms): from 6 s (49 k-points, cell with vacuum) to 10 s (147 k-points) on 4 vCPUs (AMD EPYC), summing to 51 s.", "r²SCAN+rVV10 relaxation in a fixed cell, 2 runs (6 atoms, 49 k-points, cell with vacuum): 8 s (3 steps) and 9 s (5 steps) on 4 vCPUs (AMD EPYC).", "r²SCAN+rVV10 single point with band energies, 4 runs (6 atoms, 49 k-points, cell with vacuum): from 7 s (bands at 12 k-points) to 11 s (bands at 39 k-points) on 4 vCPUs (AMD EPYC), summing to 35 s.", "HSE06 single point with band energies, 2 runs (6 atoms): 15 s (100 k-points, bands at 1 k-point) and 21 s (98 k-points, bands at 2 k-points, cell with vacuum) on 16 vCPUs (AMD EPYC).", "r²SCAN+rVV10+SOC single point with band energies (6 atoms, 36 k-points, bands at 11 k-points, cell with vacuum): 21 s on 4 vCPUs (AMD EPYC).", "Together these used 18 vCPU-minutes."]}}